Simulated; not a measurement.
{"property": "how strain changes a hop's barrier", "host": "fcc Rh", "formula": "Rh", "defect": "Pt on a site of Rh paired with a vacancy of Rh", "symbol": "Pt_Rh–v_Rh", "method": "Plane-wave PAW DFT, in a supercell of 108 sites with 4×4×4 k-points, Methfessel–Paxton smearing of 0.2 eV and the defect's own symmetry, at 0 K and without vibrations, dispersion or spin–orbit coupling. The starts are the lowest form and the highest saddle of the lowest path for long-range travel that a search with elastic bands had found in r²SCAN, without strain and with an older build. That path keeps the vacancy within 3.9 Å of the guest. PBEsol relaxed the atoms to 0.005 eV/Å without strain, and to 0.01 at each strain of the series. The saddle, to twice those forces, came from a minimum-mode search on 2×2×2 k-points that tested its curvature and order once but not its ends, and was mostly followed by relaxations across that mode and our own Newton steps along it. r²SCAN and RPBE each moved the atoms again, without strain. Each method has its own lattice and elastic constants, and its cutoff's middle is 390 eV in PBEsol, 570 eV in r²SCAN and 390 eV in RPBE. Each relaxed cell was searched for lower electronic states of that symmetry. A strained one starts from the unstrained structure and magnetic order, so another form may come lower under strain. Dipoles come from the stress less the perfect supercell's, averaged over the defect's own symmetry.", "known_error": "This kind missed its check against measurements. The main methods missed five measured migration volumes, all small and four of them in metals, by 93% of their mean size on average, and one in its sign. PBEsol came within 15% on average of ten activation volumes of diffusion in Cu, Ag, Au and Al, but those are mostly the vacancy's formation. Five interstitials' anisotropies at rest in bcc metals came within 4% on average, though four were measured only as one range. No compound or saddle's anisotropy was checked. The k-mesh suits the barrier and the migration volume, in which its error mostly cancels, but is coarse for each state's own relaxation volume and dipole. ", "definitions": "Strain and stress are positive in tension. The conventional cell's a lies along x and its b in the plane of x and y, and tensors are listed as xx, yy, zz, yz, xz and xy. The elastic dipole is minus the formation energy's slope in the strain, with the atoms' chemical potentials fixed. The relaxation volume is that energy's slope in the pressure, where 1 Å³ is 6.24 meV/GPa. It's the crystal's change of volume at a fixed number of sites. An atom's listed neighbours are only its nearest, and may leave out bonds that are over about a tenth longer. So these volumes and the series leave out the new site that a vacancy's atom may take elsewhere, which its formation volume and enthalpy would include. The barrier is the saddle's energy over the lowest form's, which needn't lie beside it, and leaves out the defect's formation. The migration dipole is the saddle's less the mean over the lowest form's orientations, and a positive migration volume means that pressure raises the barrier. Under biaxial strain the crystal is a film on the named plane with a free face, and under uniaxial stress a bar along the named direction with free sides, both by linear elasticity. Slopes are for the printed orientation under each equivalent plane or direction. The series takes at each sign the one that lowers the energy most, as if the defect could turn, and does so for the form and the saddle separately, so it gives the easiest copy of this hop, which needn't be enough for long-range travel. The barrier's slopes hold only while a strain splits the lowest form's orientations by less than kT.", "notes": ["Another saddle on the path lay within 0.15 eV of this one, and could become the highest under strain.", "Another form lay within 0.15 eV of the lowest, and could fall below it under strain."], "host_crystal": {"space_group": "Fm-3m", "a_b_c_Å": {"PBEsol": [3.78, 3.78, 3.78], "r²SCAN": [3.8, 3.8, 3.8], "RPBE": [3.853, 3.853, 3.853]}, "volume_per_atom_Å3": {"PBEsol": 13.5, "r²SCAN": 13.72, "RPBE": 14.3}, "bulk_modulus_GPa": {"PBEsol": 296, "r²SCAN": 282, "RPBE": 239}, "elastic_constants_in_PBEsol_GPa": {"C11": 473, "C12": 208, "C44": 214}}, "lowest_form": {"structure_in_PBEsol": {"point_group_within_0.04_Å": "mm2", "in_words": "One Pt has 11 Rh at 2.65 to 2.75 Å, and lies on a site of Rh, which in the perfect crystal has 12 neighbours at a mean 2.67 Å. A site of Rh, which in the perfect crystal has 12 neighbours at a mean 2.67 Å, is empty, with 1 Pt at 2.61 Å and 11 Rh at 2.63 to 2.65 Å from its middle.", "nearest_atoms_Å": ["Pt -0.92 -0.92 0.00", "Rh -0.94 2.79 0.00", "Rh 0.93 2.79 1.86", "Rh 2.79 -0.94 0.00", "Rh 2.78 2.78 0.00", "Rh 2.79 0.93 1.86", "Rh 0.93 2.79 -1.86", "Rh 2.79 0.93 -1.86", "Rh 0.94 -0.94 1.88", "Rh -0.94 0.94 1.88", "Rh 0.94 -0.94 -1.88", "Rh -0.94 0.94 -1.88", "Rh -2.85 0.94 0.00", "Rh 0.94 -2.85 0.00", "Rh -2.86 -0.96 1.90", "Rh -0.96 -2.86 1.90", "Rh -2.86 -0.96 -1.90", "Rh -0.96 -2.86 -1.90", "Rh -2.87 -2.87 0.00"]}, "Bader_charges_and_volumes_in_PBEsol": "Pt -0.27 e and 16.3 Å³", "elastic_dipole_eV": {"PBEsol": [-6.4, -6.4, -6.1, 0.0, 0.0, 0.0], "r²SCAN": [-6.2, -6.2, -6.0, 0.0, 0.0, 0.0], "RPBE": [-5.2, -5.2, -5.0, 0.0, 0.0, 0.0]}, "relaxation_volume_Å3": {"PBEsol": -3.4, "r²SCAN": -3.5, "RPBE": -3.4}}, "saddle": {"structure_in_PBEsol": {"point_group_within_0.04_Å": "m", "in_words": "One Pt has 12 Rh at 2.65 to 2.89 Å, and lies on a site of Rh, which in the perfect crystal has 12 neighbours at a mean 2.67 Å. One Rh lies between the sites, with 4 Rh at 2.44 to 2.46 Å. A site of Rh, which in the perfect crystal has 12 neighbours at a mean 2.67 Å, is empty, with 1 Pt at 2.57 Å and 10 Rh at 2.57 to 2.80 Å from its middle. A site of Rh, which in the perfect crystal has 12 neighbours at a mean 2.67 Å, is empty, with 11 Rh at 2.56 to 2.80 Å from its middle.", "nearest_atoms_Å": ["Pt -0.67 -2.06 0.00", "Rh 0.24 0.69 0.00", "Rh 1.19 1.66 2.03", "Rh 1.19 1.66 -2.03", "Rh -0.76 -0.28 2.03", "Rh -0.76 -0.28 -2.03", "Rh 1.10 3.42 0.00", "Rh 2.96 1.57 0.00", "Rh -2.55 -0.19 0.00", "Rh 3.03 -2.12 0.00", "Rh -2.59 3.49 0.00", "Rh -0.74 3.50 1.88", "Rh -0.74 3.50 -1.88", "Rh 1.18 -2.13 1.89", "Rh -2.60 1.64 1.88", "Rh 1.18 -2.13 -1.89", "Rh 3.03 -0.27 1.88", "Rh -2.60 1.64 -1.88", "Rh 3.03 -0.27 -1.88", "Rh 1.17 -4.03 0.00"]}, "Bader_charges_and_volumes_in_PBEsol": "Pt -0.29 e and 16.0 Å³; Rh +0.09 e and 16.0 Å³", "elastic_dipole_eV": {"PBEsol": [-5.6, -5.6, 8.0, 0.0, 0.0, -1.4], "r²SCAN": [-5.1, -5.1, 7.7, 0.0, 0.0, -1.7], "RPBE": [-4.3, -4.3, 7.5, 0.0, 0.0, -1.3]}, "relaxation_volume_Å3": {"PBEsol": -0.6, "r²SCAN": -0.5, "RPBE": -0.3}}, "hop": {"largest_moves_between_its_ends": "Rh by (1.9, -1.8, 0.0) Å", "barrier_eV": {"PBEsol": 2.03, "r²SCAN": 1.89, "RPBE": 1.75}, "migration_dipole_eV": {"PBEsol": [0.7, 0.7, 14.3, 0.0, 0.0, -1.4], "r²SCAN": [1.0, 1.0, 13.8, 0.0, 0.0, -1.7], "RPBE": [0.8, 0.8, 12.6, 0.0, 0.0, -1.3]}, "migration_volume_Å3": {"PBEsol": 2.8, "r²SCAN": 3.0, "RPBE": 3.2}, "slopes_of_the_barrier": {"meV_per_%_of_biaxial_strain": {"(1 1 1), (1 1 -1)": {"PBEsol": -91, "r²SCAN": -94, "RPBE": -83}, "(1 -1 -1), (1 -1 1)": {"PBEsol": -63, "r²SCAN": -60, "RPBE": -57}}, "meV_per_%_of_strain_under_uniaxial_stress": {"[1 0 0], [0 1 0]": {"PBEsol": 39, "r²SCAN": 35, "RPBE": 32}, "[0 0 1]": {"PBEsol": -139, "r²SCAN": -132, "RPBE": -121}}}, "classical_rates_with_an_assumed_prefactor_of_1e13_per_s": {"at_400_°C": {"log10_of_hops_per_s": {"PBEsol": -2.2, "r²SCAN": -1.1, "RPBE": -0.1}, "factor_at_1_GPa_of_pressure": {"PBEsol": 0.74, "r²SCAN": 0.73, "RPBE": 0.71}, "range_of_the_methods_in_decades": 2.1}}}, "agreement_of_the_methods": "Each of the defect's volumes and slopes has 3 methods. Of the 6 that aren't close to zero, they agree on every sign, and their range is a median 11% of the largest size.", "series_in_PBEsol": {"hydrostatic_pressure": {"volume_change_%": [-1.5, 0.0, 1.5], "pressure_GPa": [4.63, 0.0, -4.26], "lowest_form": {"mean_distance_from_Pt_to_its_11_nearest_Rh_Å": [2.67, 2.684, 2.698], "mean_distance_from_an_empty_site_of_Rh_to_its_neighbours_Å": [2.622, 2.638, 2.656]}, "saddle": {"mean_distance_from_Pt_to_its_12_nearest_Rh_Å": [2.707, 2.722, 2.736], "mean_distance_from_an_empty_site_of_Rh_to_its_neighbours_less_any_that_has_left_its_site_Å": [2.671, 2.687, 2.703]}, "barrier_eV": [2.109, 2.03, 1.953]}, "biaxial_strain_on_(1 1 1)_unless_another_is_named": {"strain_%": [-2.0, -1.0, 0.0, 1.0, 2.0], "stress_GPa": [-14.8, -6.96, 0.0, 6.14, 11.53], "volume_change_per_unit_strain": 1.47, "lowest_form": {"mean_distance_from_Pt_to_its_11_nearest_Rh_Å": [2.654, 2.669, 2.684, 2.7, 2.716], "mean_distance_from_an_empty_site_of_Rh_to_its_neighbours_Å": [2.606, 2.622, 2.638, 2.656, 2.673]}, "saddle": {"plane": ["(1 -1 -1)", "(1 -1 -1)", null, "(1 1 1)", "(1 1 1)"], "mean_distance_from_Pt_to_its_12_nearest_Rh_Å": [2.696, 2.709, 2.722, 2.737, 2.752], "mean_distance_from_an_empty_site_of_Rh_to_its_neighbours_less_any_that_has_left_its_site_Å": [2.655, 2.671, 2.687, 2.702, 2.716]}, "barrier_eV": [2.101, 2.08, 2.03, 1.934, 1.825]}, "uniaxial_stress_along_[1 0 0]_unless_another_is_named": {"strain_%": [-1.0, 0.0, 1.0], "stress_GPa": [-3.49, 0.0, 3.43], "volume_change_per_unit_strain": 0.39, "lowest_form": {"direction": ["[1 0 0]", null, "[0 0 1]"], "mean_distance_from_Pt_to_its_11_nearest_Rh_Å": [2.682, 2.684, 2.69], "mean_distance_from_an_empty_site_of_Rh_to_its_neighbours_Å": [2.634, 2.638, 2.643]}, "saddle": {"direction": ["[1 0 0]", null, "[0 0 1]"], "mean_distance_from_Pt_to_its_12_nearest_Rh_Å": [2.72, 2.722, 2.726], "mean_distance_from_an_empty_site_of_Rh_to_its_neighbours_less_any_that_has_left_its_site_Å": [2.683, 2.687, 2.691]}, "barrier_eV": [1.987, 2.03, 1.894]}}, "run_times": ["PBEsol relaxation and search for lower states of the perfect supercell, in the DFT code (108 atoms): 56 s on 32 vCPUs (AMD EPYC).", "PBEsol relaxation and search for lower states, in the DFT code (107 atoms): 340 s on 32 vCPUs (AMD EPYC).", "PBEsol relaxations and searches for lower states under strain of the perfect supercell, in the DFT code, 5 runs (108 atoms): 118 to 421 s each on 32 vCPUs (AMD EPYC).", "PBEsol relaxations and searches for lower states under strain, in the DFT code, 3 runs (107 atoms): 502 to 1,454 s each on 32 vCPUs (AMD EPYC, Intel Xeon).", "PBEsol saddle search, in the DFT code (107 atoms): 1,358 s on 32 vCPUs (Intel Xeon).", "PBEsol saddle search and search for lower states, in the DFT code (107 atoms): 1,776 s on 32 vCPUs (Intel Xeon).", "PBEsol saddle searches and searches for lower states under strain, in the DFT code, 3 runs (107 atoms): 806 to 4,548 s each on 32 vCPUs (AMD EPYC, Intel Xeon).", "r²SCAN relaxation and search for lower states of the perfect supercell, in the DFT code (108 atoms): 160 s on 32 vCPUs (AMD EPYC).", "r²SCAN relaxation and search for lower states, in the DFT code (107 atoms): 541 s on 32 vCPUs (AMD EPYC).", "r²SCAN saddle search and search for lower states, in the DFT code (107 atoms): 1,901 s on 32 vCPUs (Intel Xeon).", "RPBE relaxation and search for lower states of the perfect supercell, in the DFT code (108 atoms): 70 s on 32 vCPUs (AMD EPYC).", "RPBE relaxation and search for lower states, in the DFT code (107 atoms): 500 s on 32 vCPUs (AMD EPYC 9755).", "RPBE saddle search and search for lower states, in the DFT code (107 atoms): 417 s on 32 vCPUs (AMD EPYC)."]}